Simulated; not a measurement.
{"formula": "LaPtZn", "space_group": "P-6m2", "property": "Bader charges", "method": {"name": "r²SCAN, with Bader's analysis of the density", "program": "our DFT code", "known_error": "In our tests on over 100 crystals, our DFT code's and VASP's mean charges of an element differed by 0.01 e in the median, and by about 0.3 e at most, in perchlorates, where our DFT code's match a calculation with all the electrons."}, "notes": ["A Bader charge is not an oxidation state: in a salt it's usually smaller, and in an alloy it also counts how the atoms share the space.", "Our own script averages the atoms' charges, and gives any maximum of the density on a bond between two like atoms of a non-metal or metalloid to those atoms.", "Electrons between the atoms, as in an electride, count as an atom's unless the density has a maximum there.", "The values leave out spin–orbit coupling."], "caution": "The crystal's structure or ground state is in some doubt; see the notes after the results.", "structure": {"cell": {"a": 4.432, "c": 3.958}, "sites": [["La", "1a", 0, 0, 0], ["Pt", "1d", "1/3", "2/3", 0.5], ["Zn", "1f", "2/3", "1/3", 0.5]], "relaxed_in": "r²SCAN", "starting_structure": "a calculated one from the Alexandria database"}, "values": {"mean_charges_e": {"La": 1.57, "Pt": -1.49, "Zn": -0.09}, "mean_basin_volumes_Å3": {"La": 21.9, "Pt": 27.9, "Zn": 17.6}}, "ground_state": {"method": "r²SCAN", "program": "our DFT code", "energy_above_hull_meV_per_atom": 33, "magnetic_order": "none"}, "notes_on_the_results": {"notes": ["The remaining notes are on the crystal's structure and ground state.", "The crystal lies 33 meV per atom above another structure of this formula, one built by analogy with a form of CePtZn, in space group Pnma."]}, "run_times": {"this_property": ["Our DFT code, r²SCAN single point with Bader charges (3 atoms, 3,825 k-points): 30 s on 4 vCPUs (Intel Xeon)."]}}